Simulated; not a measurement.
{"material": "amorphous HfO₂ on Si₃Ge", "family": "amorphous insulators on silicon, germanium and other cubic channels", "design": {"channel": "Si3Ge", "host": "Hf", "guest": null, "share": 0.5, "nitrogen": 0}, "what": "one periodic stack of amorphous HfO₂ and Si₃Ge(001), with two interfaces", "formula": "Hf38Ge24O92Si64", "method": "A stack is periodic, with two abrupt interfaces on Si₃Ge(001), and has no native oxide, interlayer, hydrogen or fixed charge. The insulator has just enough extra anions to take the electrons of the faces' cut bonds. The channel is an unstrained, ordered cell of eight atoms, and not a random alloy. The insulator was melted and quenched between the faces by the learned potential PET-MAD, with every mass set to 25 u, under restraints that keep the channel whole, its back bonds free of anions, the anions apart and the film unpolarised. Then r²SCAN relaxed it for up to about eight steps at one k-point, with the channel's inner planes held, and lined up the two sides by the potentials at their atoms. The insulator's edges are medians over 6 cells of the glass alone, which PET-MAD quenched and r²SCAN relaxed. They are from PBE0 with 1/ε∞ of exact exchange, in one snapshot of PET-MAD's zero-point and 300 K vibrations. The channel's edges are HSE06's at r²SCAN's lattice, with the valence edge raised as spin–orbit coupling raises r²SCAN's. The code is our DFT code, but for the channel's lattice and spin–orbit shift and the glass's ε∞, which are VASP's.", "check_against_measurements": {"summary": "This method failed its check, against internal photoemission from one group on 12 channels and photoemission from seven groups on silicon. Between channels, a change in the insulator's conduction edge over the channel's valence edge was 0.68 eV off (root mean square), where 0.5 was allowed and predicting no change gives 0.70. A change of insulator was 0.69 eV off for electrons, against 0.64, and 0.87 for holes, against 0.92. Without silica, both were about twice as far off as predicting no change. Against internal photoemission, the conduction edges of insulators other than silica lay 0.5 eV too low on silicon, on average, and 0.5 eV too high on germanium. Barriers for holes were 0.7 eV too high on average, and Al₂O₃'s and HfO₂'s on silicon 0.9 to 2.3 eV too high. Nine of the alloy channels weren't compared, SiGe among them. The channel's gap, which the barrier for electrons subtracts, is unchecked, as are the density, the permittivity and the bonds.", "properties": {}}, "caveats": ["The potential feels no long-range field, and it sets where the ions near the interface end up, and so the interface's dipole. Melting eight pairs again in r²SCAN moved their mean barriers by up to 0.7 eV, and the standard errors leave that out.", "A stack has a gap if r²SCAN gives it over 0.3 eV at its one k-point. The others are averaged in, and the mean is unsound if they are the majority.", "By our own rule, a cell is partly crystallised if its cations' strongest Bragg peak is over half a perfect crystal's. Glassy ones have 0.15 to 0.4 of it, and some lie between.", "The hybrid's gaps of these glasses can miss those of real films by about 2 eV either way. Silica's is 9.9 eV against a measured 8.9 (Afanas'ev and Stesmans, 2000)."], "against_photoemission": "This very pair wasn't compared. In the check's HfO₂ on Si, the insulator's conduction edge over the channel's valence edge is 0.65 eV below the median of 3 series of measurements (whose values span 0.1 eV), and the barrier for holes is 1.12 eV above the median of 6 series of measurements (whose values span 0.6 eV). This design may miss by another amount.", "this_stack": {"electron_barrier_ev": 1.435, "hole_barrier_ev": 3.88, "r2scan_gap_at_one_k_point_ev": 0.63}, "mean_of_all_stacks": {"electron_barrier_ev": 1.704, "hole_barrier_ev": 3.613, "percent_with_a_gap": 100.0}, "partly_crystallised": false, "strongest_bragg_peak_of_the_cations": 0.393, "mean_atom_of_the_channel_faces": {"bonds_to_insulator_anions": 2.062, "bonds_to_insulator_cations": 0.0, "bonds_along_the_face": 0.0, "share_with_under_four_bonds": 0.0}, "largest_force_left_ev_angstrom": 0.068, "quench_ps": 13.8, "structure_from_learned_potential": {"lattice_angstrom": [[10.99, 0.0, 0.0], [0.0, 10.99, 0.0], [0.0, 0.0, 30.755]], "sites_fractional": [["Si", 0.0462, 0.036, 0.4651], ["Si", 0.2321, 0.2564, 0.4427], ["Si", 0.0347, 0.5154, 0.4488], ["Si", 0.2348, 0.7209, 0.4456], ["Si", 0.5209, 0.0343, 0.4545], ["Si", 0.7383, 0.2248, 0.4538], ["Si", 0.5268, 0.5304, 0.4513], ["Si", 0.7406, 0.7283, 0.4594], ["Ge", 0.1239, 0.3841, 0.3961], ["Si", 0.3771, 0.1304, 0.4059], ["Ge", 0.1145, 0.874, 0.4073], ["Si", 0.3849, 0.6272, 0.4023], ["Ge", 0.6281, 0.3726, 0.4089], ["Si", 0.883, 0.1218, 0.4067], ["Ge", 0.6282, 0.8771, 0.412], ["Si", 0.881, 0.6279, 0.4094], ["Si", 0.9952, 0.2478, 0.3575], ["Ge", 0.25, 0.9988, 0.3603], ["Si", 0.9961, 0.7497, 0.3594], ["Ge", 0.2596, 0.5069, 0.3553], ["Si", 0.5004, 0.2534, 0.3597], ["Ge", 0.7534, 0.9999, 0.361], ["Si", 0.5055, 0.7573, 0.3597], ["Ge", 0.7545, 0.5009, 0.3613], ["Si", 0.1236, 0.1264, 0.3127], ["Si", 0.3764, 0.3736, 0.3127], ["Si", 0.1236, 0.6264, 0.3127], ["Si", 0.3764, 0.8736, 0.3127], ["Si", 0.6236, 0.1264, 0.3127], ["Si", 0.8764, 0.3736, 0.3127], ["Si", 0.6236, 0.6264, 0.3127], ["Si", 0.8764, 0.8736, 0.3127], ["Si", 0.9986, 0.0014, 0.269], ["Si", 0.2514, 0.2486, 0.269], ["Si", 0.9986, 0.5014, 0.269], ["Si", 0.2514, 0.7486, 0.269], ["Si", 0.4986, 0.0014, 0.269], ["Si", 0.7514, 0.2486, 0.269], ["Si", 0.4986, 0.5014, 0.269], ["Si", 0.7514, 0.7486, 0.269], ["Ge", 0.1236, 0.3736, 0.2243], ["Si", 0.3764, 0.1264, 0.2243], ["Ge", 0.1236, 0.8736, 0.2243], ["Si", 0.3764, 0.6264, 0.2243], ["Ge", 0.6236, 0.3736, 0.2243], ["Si", 0.8764, 0.1264, 0.2243], ["Ge", 0.6236, 0.8736, 0.2243], ["Si", 0.8764, 0.6264, 0.2243], ["Si", 0.9986, 0.2486, 0.1787], ["Ge", 0.2514, 0.0014, 0.1787], ["Si", 0.9986, 0.7486, 0.1787], ["Ge", 0.2514, 0.5014, 0.1787], ["Si", 0.4986, 0.2486, 0.1787], ["Ge", 0.7514, 0.0014, 0.1787], ["Si", 0.4986, 0.7486, 0.1787], ["Ge", 0.7514, 0.5014, 0.1787], ["Si", 0.1236, 0.1264, 0.134], ["Si", 0.3764, 0.3736, 0.134], ["Si", 0.1236, 0.6264, 0.134], ["Si", 0.3764, 0.8736, 0.134], ["Si", 0.6236, 0.1264, 0.134], ["Si", 0.8764, 0.3736, 0.134], ["Si", 0.6236, 0.6264, 0.134], ["Si", 0.8764, 0.8736, 0.134], ["Si", 0.9986, 0.0047, 0.0877], ["Si", 0.2444, 0.2521, 0.0912], ["Si", 0.0003, 0.497, 0.0888], ["Si", 0.2522, 0.7471, 0.0902], ["Si", 0.497, 0.0033, 0.0908], ["Si", 0.755, 0.2454, 0.0868], ["Si", 0.5026, 0.4964, 0.0898], ["Si", 0.754, 0.7453, 0.0952], ["Ge", 0.1185, 0.365, 0.0416], ["Si", 0.3664, 0.1276, 0.0484], ["Ge", 0.1272, 0.8713, 0.0456], ["Si", 0.3787, 0.6236, 0.0468], ["Ge", 0.6239, 0.3674, 0.0426], ["Si", 0.8791, 0.1268, 0.0375], ["Ge", 0.6261, 0.8646, 0.0536], ["Si", 0.8676, 0.624, 0.0496], ["Si", 0.0313, 0.2211, 0.9901], ["Ge", 0.2451, 0.0052, 0.9963], ["Si", 0.9844, 0.753, 0.0086], ["Ge", 0.2704, 0.4836, 0.9995], ["Si", 0.4762, 0.2549, 0.0033], ["Ge", 0.7615, 0.9602, 0.002], ["Si", 0.5198, 0.7353, 0.0067], ["Ge", 0.7267, 0.5261, 0.9989], ["Hf", 0.5023, 0.9854, 0.9386], ["O", 0.1656, 0.976, 0.4887], ["Hf", 0.1227, 0.3277, 0.8886], ["O", 0.063, 0.6503, 0.9822], ["Hf", 0.5147, 0.6553, 0.6813], ["O", 0.7812, 0.8825, 0.8609], ["O", 0.9113, 0.049, 0.7935], ["O", 0.3088, 0.7712, 0.4878], ["O", 0.2185, 0.3936, 0.8318], ["O", 0.365, 0.2291, 0.6543], ["O", 0.2113, 0.0455, 0.5756], ["Hf", 0.3983, 0.7315, 0.8502], ["O", 0.112, 0.5957, 0.6348], ["Hf", 0.9008, 0.8637, 0.8059], ["O", 0.6127, 0.7158, 0.731], ["O", 0.8736, 0.5617, 0.5832], ["O", 0.2774, 0.8607, 0.8218], ["O", 0.8261, 0.2769, 0.7511], ["Hf", 0.9825, 0.2549, 0.5096], ["O", 0.9001, 0.0683, 0.9068], ["O", 0.2575, 0.5275, 0.9428], ["Hf", 0.9329, 0.2862, 0.6916], ["O", 0.3328, 0.2023, 0.7649], ["O", 0.7911, 0.8089, 0.624], ["Hf", 0.9006, 0.8857, 0.9124], ["O", 0.3524, 0.5664, 0.6689], ["Hf", 0.304, 0.0423, 0.7951], ["O", 0.3952, 0.3717, 0.9828], ["O", 0.5454, 0.4787, 0.7736], ["O", 0.4892, 0.8709, 0.8841], ["O", 0.0173, 0.4364, 0.717], ["O", 0.059, 0.1852, 0.6549], ["O", 0.4108, 0.5344, 0.5891], ["O", 0.0183, 0.9114, 0.8567], ["O", 0.5148, 0.1404, 0.9732], ["O", 0.9257, 0.3818, 0.6323], ["O", 0.6856, 0.9704, 0.7074], ["O", 0.1064, 0.1835, 0.4628], ["O", 0.273, 0.3259, 0.4868], ["Hf", 0.8577, 0.7417, 0.5693], ["O", 0.7744, 0.5286, 0.7473], ["O", 0.075, 0.2899, 0.566], ["O", 0.1806, 0.3837, 0.6381], ["O", 0.3462, 0.3048, 0.5776], ["Hf", 0.4061, 0.4138, 0.9105], ["O", 0.049, 0.7541, 0.7928], ["O", 0.0363, 0.2497, 0.837], ["O", 0.4808, 0.993, 0.7981], ["O", 0.8058, 0.3143, 0.8732], ["Hf", 0.3731, 0.4567, 0.8037], ["O", 0.5128, 0.3717, 0.693], ["O", 0.2285, 0.0338, 0.6592], ["Hf", 0.7634, 0.099, 0.7548], ["O", 0.0708, 0.2095, 0.7395], ["O", 0.8293, 0.6934, 0.8023], ["O", 0.3191, 0.6375, 0.797], ["O", 0.6339, 0.6257, 0.466], ["Hf", 0.9469, 0.6145, 0.7564], ["O", 0.0039, 0.4323, 0.4915], ["O", 0.6298, 0.1294, 0.4685], ["O", 0.222, 0.7926, 0.6518], ["O", 0.6115, 0.3563, 0.6004], ["Hf", 0.2734, 0.6492, 0.6062], ["Hf", 0.3291, 0.4366, 0.5324], ["Hf", 0.0501, 0.4629, 0.5938], ["Hf", 0.1032, 0.654, 0.9198], ["O", 0.5549, 0.7642, 0.8124], ["O", 0.7535, 0.3418, 0.6764], ["O", 0.2525, 0.4299, 0.7485], ["Hf", 0.1897, 0.9222, 0.8843], ["O", 0.3003, 0.9889, 0.9398], ["O", 0.1201, 0.1054, 0.9868], ["Hf", 0.4405, 0.2045, 0.7145], ["O", 0.1423, 0.6121, 0.4636], ["O", 0.9572, 0.0713, 0.5059], ["O", 0.1926, 0.5423, 0.5578], ["O", 0.3833, 0.7931, 0.7297], ["O", 0.4535, 0.996, 0.5], ["O", 0.0246, 0.2833, 0.9429], ["O", 0.9939, 0.4912, 0.7996], ["O", 0.1234, 0.6472, 0.7257], ["Hf", 0.6197, 0.2659, 0.8692], ["Hf", 0.2133, 0.7624, 0.7657], ["O", 0.416, 0.5546, 0.8655], ["O", 0.7112, 0.1339, 0.8259], ["Hf", 0.0823, 0.0565, 0.7025], ["Hf", 0.56, 0.8864, 0.7476], ["Hf", 0.1828, 0.5014, 0.691], ["O", 0.0146, 0.8167, 0.5725], ["O", 0.2743, 0.81, 0.5742], ["Hf", 0.7504, 0.4482, 0.6221], ["O", 0.8053, 0.2745, 0.4983], ["O", 0.4677, 0.3363, 0.8448], ["Hf", 0.0979, 0.3552, 0.7814], ["O", 0.6918, 0.9511, 0.9497], ["O", 0.8844, 0.8468, 0.9827], ["O", 0.7017, 0.536, 0.8512], ["O", 0.4647, 0.4926, 0.497], ["O", 0.4523, 0.0202, 0.7119], ["O", 0.2838, 0.2882, 0.9097], ["O", 0.5697, 0.3495, 0.9225], ["Hf", 0.1334, 0.9055, 0.6089], ["O", 0.5658, 0.0946, 0.8869], ["O", 0.2482, 0.7422, 0.891], ["O", 0.6427, 0.5662, 0.6512], ["Hf", 0.8463, 0.5106, 0.8888], ["Hf", 0.8369, 0.8939, 0.6793], ["Hf", 0.3018, 0.9226, 0.5217], ["Hf", 0.2111, 0.2032, 0.6144], ["Hf", 0.8866, 0.1533, 0.8516], ["O", 0.6105, 0.6363, 0.9839], ["Hf", 0.6169, 0.9575, 0.8438], ["O", 0.7095, 0.9284, 0.7847], ["O", 0.8917, 0.8021, 0.7298], ["O", 0.2326, 0.0771, 0.8509], ["Hf", 0.4524, 0.3848, 0.6267], ["O", 0.041, 0.4909, 0.8935], ["O", 0.4629, 0.8382, 0.9759], ["Hf", 0.6711, 0.3786, 0.733], ["O", 0.7945, 0.4962, 0.9483], ["O", 0.9209, 0.687, 0.9011], ["O", 0.8882, 0.0818, 0.7033], ["O", 0.79, 0.7593, 0.5089], ["Hf", 0.6653, 0.6175, 0.7949], ["O", 0.196, 0.9555, 0.7458], ["O", 0.0094, 0.9301, 0.6586], ["O", 0.4784, 0.8015, 0.6485], ["Hf", 0.3496, 0.899, 0.6778], ["O", 0.0778, 0.8504, 0.9318], ["O", 0.6036, 0.2047, 0.7463]]}, "structure_after_r2scan": {"lattice_angstrom": [[10.99, 0.0, 0.0], [0.0, 10.99, 0.0], [0.0, 0.0, 30.755]], "sites_fractional": [["Si", 0.0464, 0.0341, 0.4566], ["Si", 0.232, 0.2549, 0.4394], ["Si", 0.0357, 0.5118, 0.4454], ["Si", 0.2347, 0.7195, 0.4421], ["Si", 0.5221, 0.0321, 0.4508], ["Si", 0.7408, 0.2222, 0.4492], ["Si", 0.5243, 0.5277, 0.447], ["Si", 0.7377, 0.7252, 0.4526], ["Ge", 0.1258, 0.3838, 0.3932], ["Si", 0.3763, 0.1277, 0.4044], ["Ge", 0.1137, 0.8699, 0.4059], ["Si", 0.3852, 0.6276, 0.4002], ["Ge", 0.6269, 0.3702, 0.4074], ["Si", 0.8863, 0.1196, 0.4046], ["Ge", 0.6274, 0.8761, 0.4092], ["Si", 0.8813, 0.6244, 0.4072], ["Si", 0.9947, 0.2472, 0.3559], ["Ge", 0.2486, 0.9971, 0.3594], ["Si", 0.9955, 0.7478, 0.358], ["Ge", 0.2609, 0.5088, 0.3535], ["Si", 0.4992, 0.2516, 0.3586], ["Ge", 0.7537, 0.0005, 0.3591], ["Si", 0.5054, 0.7567, 0.358], ["Ge", 0.7532, 0.4996, 0.3598], ["Si", 0.1236, 0.1264, 0.3127], ["Si", 0.3764, 0.3736, 0.3127], ["Si", 0.1236, 0.6264, 0.3127], ["Si", 0.3764, 0.8736, 0.3127], ["Si", 0.6236, 0.1264, 0.3127], ["Si", 0.8764, 0.3736, 0.3127], ["Si", 0.6236, 0.6264, 0.3127], ["Si", 0.8764, 0.8736, 0.3127], ["Si", 0.9986, 0.0014, 0.269], ["Si", 0.2514, 0.2486, 0.269], ["Si", 0.9986, 0.5014, 0.269], ["Si", 0.2514, 0.7486, 0.269], ["Si", 0.4986, 0.0014, 0.269], ["Si", 0.7514, 0.2486, 0.269], ["Si", 0.4986, 0.5014, 0.269], ["Si", 0.7514, 0.7486, 0.269], ["Ge", 0.1236, 0.3736, 0.2243], ["Si", 0.3764, 0.1264, 0.2243], ["Ge", 0.1236, 0.8736, 0.2243], ["Si", 0.3764, 0.6264, 0.2243], ["Ge", 0.6236, 0.3736, 0.2243], ["Si", 0.8764, 0.1264, 0.2243], ["Ge", 0.6236, 0.8736, 0.2243], ["Si", 0.8764, 0.6264, 0.2243], ["Si", 0.9986, 0.2486, 0.1787], ["Ge", 0.2514, 0.0014, 0.1787], ["Si", 0.9986, 0.7486, 0.1787], ["Ge", 0.2514, 0.5014, 0.1787], ["Si", 0.4986, 0.2486, 0.1787], ["Ge", 0.7514, 0.0014, 0.1787], ["Si", 0.4986, 0.7486, 0.1787], ["Ge", 0.7514, 0.5014, 0.1787], ["Si", 0.1236, 0.1264, 0.134], ["Si", 0.3764, 0.3736, 0.134], ["Si", 0.1236, 0.6264, 0.134], ["Si", 0.3764, 0.8736, 0.134], ["Si", 0.6236, 0.1264, 0.134], ["Si", 0.8764, 0.3736, 0.134], ["Si", 0.6236, 0.6264, 0.134], ["Si", 0.8764, 0.8736, 0.134], ["Si", 0.9992, 0.0057, 0.0873], ["Si", 0.2425, 0.2532, 0.0904], ["Si", 0.999, 0.4975, 0.0885], ["Si", 0.2514, 0.7487, 0.0898], ["Si", 0.4955, 0.0044, 0.0905], ["Si", 0.7544, 0.2465, 0.0865], ["Si", 0.5017, 0.497, 0.0893], ["Si", 0.7509, 0.7486, 0.0948], ["Ge", 0.1164, 0.3677, 0.0392], ["Si", 0.3659, 0.1297, 0.0475], ["Ge", 0.1275, 0.874, 0.0443], ["Si", 0.3788, 0.6263, 0.0459], ["Ge", 0.623, 0.3679, 0.0414], ["Si", 0.8799, 0.1285, 0.0362], ["Ge", 0.6226, 0.8668, 0.0518], ["Si", 0.8654, 0.6254, 0.0499], ["Si", 0.0293, 0.2243, 0.9873], ["Ge", 0.2406, 0.0134, 0.9955], ["Si", 0.9816, 0.7546, 0.0089], ["Ge", 0.2704, 0.4864, 0.9994], ["Si", 0.4741, 0.2562, 0.0017], ["Ge", 0.7605, 0.9634, 0.0017], ["Si", 0.5207, 0.7344, 0.0048], ["Ge", 0.7258, 0.5281, 0.9995], ["Hf", 0.5005, 0.9856, 0.9374], ["O", 0.1797, 0.9927, 0.4798], ["Hf", 0.1174, 0.3332, 0.8857], ["O", 0.0568, 0.6534, 0.9804], ["Hf", 0.5094, 0.6575, 0.6781], ["O", 0.7704, 0.8817, 0.8609], ["O", 0.9087, 0.0521, 0.7925], ["O", 0.305, 0.7745, 0.4841], ["O", 0.2138, 0.3961, 0.8279], ["O", 0.3627, 0.2323, 0.6514], ["O", 0.2075, 0.0462, 0.5703], ["Hf", 0.3926, 0.735, 0.8472], ["O", 0.1104, 0.595, 0.6304], ["Hf", 0.896, 0.8726, 0.809], ["O", 0.6058, 0.7163, 0.7283], ["O", 0.8706, 0.5662, 0.5793], ["O", 0.2708, 0.8633, 0.8182], ["O", 0.8255, 0.2772, 0.7478], ["Hf", 0.9852, 0.2479, 0.506], ["O", 0.9038, 0.0688, 0.8991], ["O", 0.2553, 0.5339, 0.9423], ["Hf", 0.9299, 0.2902, 0.6868], ["O", 0.3322, 0.1998, 0.7608], ["O", 0.7779, 0.828, 0.6103], ["Hf", 0.8911, 0.8882, 0.913], ["O", 0.3529, 0.561, 0.6636], ["Hf", 0.2978, 0.0446, 0.793], ["O", 0.392, 0.3726, 0.9805], ["O", 0.543, 0.4813, 0.7721], ["O", 0.4799, 0.877, 0.8809], ["O", 0.0137, 0.4409, 0.7098], ["O", 0.0561, 0.1879, 0.6501], ["O", 0.4073, 0.5359, 0.5837], ["O", 0.0175, 0.895, 0.856], ["O", 0.5122, 0.1443, 0.9698], ["O", 0.9185, 0.3752, 0.6252], ["O", 0.6917, 0.9608, 0.704], ["O", 0.1009, 0.1873, 0.4553], ["O", 0.2722, 0.3197, 0.4844], ["Hf", 0.8548, 0.7438, 0.5614], ["O", 0.7705, 0.5275, 0.7461], ["O", 0.0784, 0.289, 0.5623], ["O", 0.1776, 0.3843, 0.6337], ["O", 0.3474, 0.3052, 0.5746], ["Hf", 0.4008, 0.4224, 0.9102], ["O", 0.0325, 0.7873, 0.7757], ["O", 0.0261, 0.2636, 0.833], ["O", 0.4745, 0.9953, 0.7944], ["O", 0.7938, 0.3237, 0.8703], ["Hf", 0.3685, 0.4604, 0.8015], ["O", 0.5128, 0.3722, 0.6907], ["O", 0.2257, 0.0364, 0.6536], ["Hf", 0.7646, 0.0983, 0.7501], ["O", 0.0689, 0.2158, 0.7344], ["O", 0.8225, 0.7129, 0.79], ["O", 0.3132, 0.6406, 0.7942], ["O", 0.6317, 0.6232, 0.4613], ["Hf", 0.9394, 0.628, 0.7463], ["O", 0.0069, 0.4269, 0.488], ["O", 0.6327, 0.1259, 0.4634], ["O", 0.2203, 0.7946, 0.6465], ["O", 0.6086, 0.3597, 0.5983], ["Hf", 0.2693, 0.65, 0.6007], ["Hf", 0.3264, 0.435, 0.5288], ["Hf", 0.0465, 0.4626, 0.5896], ["Hf", 0.0992, 0.6594, 0.9191], ["O", 0.5495, 0.7684, 0.8091], ["O", 0.7542, 0.3599, 0.6747], ["O", 0.2513, 0.4319, 0.7448], ["Hf", 0.1864, 0.925, 0.8848], ["O", 0.3002, 0.9888, 0.9393], ["O", 0.1195, 0.1103, 0.979], ["Hf", 0.4404, 0.2032, 0.7105], ["O", 0.1432, 0.6093, 0.4596], ["O", 0.9661, 0.0652, 0.5009], ["O", 0.1882, 0.5414, 0.5531], ["O", 0.3773, 0.7922, 0.726], ["O", 0.4574, 0.992, 0.4965], ["O", 0.0178, 0.286, 0.9393], ["O", 0.0001, 0.5086, 0.7915], ["O", 0.1292, 0.6498, 0.721], ["Hf", 0.6104, 0.267, 0.8684], ["Hf", 0.2112, 0.7674, 0.7615], ["O", 0.4109, 0.5589, 0.8631], ["O", 0.7042, 0.1391, 0.8233], ["Hf", 0.0799, 0.0618, 0.6974], ["Hf", 0.5593, 0.8879, 0.744], ["Hf", 0.1818, 0.5019, 0.687], ["O", 0.0133, 0.8143, 0.5673], ["O", 0.2676, 0.8096, 0.5687], ["Hf", 0.7467, 0.4544, 0.6182], ["O", 0.809, 0.2702, 0.4936], ["O", 0.4644, 0.3397, 0.842], ["Hf", 0.0924, 0.3644, 0.7775], ["O", 0.6991, 0.9561, 0.9473], ["O", 0.8824, 0.8474, 0.9821], ["O", 0.7091, 0.5582, 0.8492], ["O", 0.4604, 0.4898, 0.4927], ["O", 0.4583, 0.0197, 0.7052], ["O", 0.28, 0.297, 0.9053], ["O", 0.5642, 0.3558, 0.9205], ["Hf", 0.1302, 0.9059, 0.6036], ["O", 0.5596, 0.0949, 0.8849], ["O", 0.2424, 0.746, 0.8883], ["O", 0.6342, 0.5736, 0.6451], ["Hf", 0.8426, 0.5167, 0.8894], ["Hf", 0.8314, 0.8868, 0.6676], ["Hf", 0.3001, 0.928, 0.5168], ["Hf", 0.21, 0.2045, 0.6098], ["Hf", 0.878, 0.1667, 0.848], ["O", 0.6102, 0.635, 0.9815], ["Hf", 0.6099, 0.9615, 0.8411], ["O", 0.7057, 0.935, 0.7822], ["O", 0.8741, 0.7438, 0.6987], ["O", 0.2204, 0.0783, 0.8484], ["Hf", 0.4485, 0.3903, 0.6243], ["O", 0.0376, 0.4975, 0.8906], ["O", 0.4682, 0.8324, 0.9708], ["Hf", 0.6687, 0.379, 0.7315], ["O", 0.792, 0.4966, 0.9483], ["O", 0.9158, 0.6929, 0.9003], ["O", 0.8874, 0.0838, 0.6994], ["O", 0.7904, 0.76, 0.5014], ["Hf", 0.6637, 0.6223, 0.7915], ["O", 0.2039, 0.9607, 0.739], ["O", 0.0067, 0.9329, 0.6538], ["O", 0.4732, 0.8032, 0.6456], ["Hf", 0.3431, 0.9018, 0.675], ["O", 0.0734, 0.8561, 0.9314], ["O", 0.6063, 0.1991, 0.7401]]}, "definitions": "The barrier for holes is the channel's valence edge less the insulator's, and that for electrons is the insulator's conduction edge less the channel's. By our own rule, the glass's valence edge passes over one filled level for every 20 anions, which in oxides usually puts it 0.2 to 0.7 eV under the highest, and with nitrogen can put it further. Its conduction edge passes over up to as many empty levels that are spread over fewer than ten atoms.", "run_times": ["r²SCAN and HSE06 on the channel's crystal in our DFT code (8 atoms): 120 s on 16 vCPUs (Intel Xeon).", "melt, quench and vibrations of the glass with PET-MAD, 6 runs (99 atoms): 858 to 1,550 s each on 4 vCPUs (AMD EPYC, Intel Xeon).", "r²SCAN relaxation of the glass in our DFT code, 6 runs (99 atoms): 121 to 575 s each on 16 vCPUs (AMD EPYC, Intel Xeon).", "levels of the glass in our DFT code, once with HSE06 and twice with dielectric-dependent PBE0, 6 runs (99 atoms): 457 to 883 s each on 16 vCPUs (AMD EPYC, Intel Xeon).", "melt and quench of the insulator on the channel with PET-MAD, 10 runs (218 atoms): 655 to 1,223 s each on 16 vCPUs (AMD EPYC, Intel Xeon).", "r²SCAN relaxation of the stack in our DFT code, 10 runs (218 atoms): 172 to 884 s each on 16 vCPUs (AMD EPYC, Intel Xeon)."]}